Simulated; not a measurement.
{"formula": "Mg3Bi", "space_group": "P6_3/mmc", "property": "optical response and colour of a metal", "method": {"name": "r²SCAN", "program": "dft", "known_error": "In our tests on 21 metals, its reflectance near 633 nm missed the measured one by 4 percentage points in the median, but by 19 to 28 in copper, TiN and AuAl₂, and in an earlier test by 38 in VN."}, "notes": ["The spectrum is that of independent particles, without local fields or spin–orbit coupling. The free electrons' damping isn't calculated, but taken as 0.1 eV. The transitions between bands are smeared by 0.1 eV, and their lifetimes, which would smooth peaks and dips, are left out.", "A reflectance is a flat surface's at normal incidence, and the colour is that of its mirror reflection in daylight. They and ε are means over polarisations. The film is free-standing and has that mean ε, and the sunlight is AM1.5G. The sphere is far smaller than the wavelength, and a value for a range is a mean over photon energy. The dip is the lowest clear local minimum from 390 to 750 nm, and its place is only rough.", "The lowest plasmon is taken as the first energy at which ε₁ rises through zero with an ε₂ under 2, or under 5 if that zero is sharp. The strongest peak of energy loss can lie far higher. Over 8 eV ε₁ often grazes zero, so the plasmon can be many eV wide, and another zero could have counted. Its energy hasn't been tested against measurement."], "caution": "The crystal's structure or ground state is in some doubt; see the notes after the results.", "values": {"unscreened_plasma_energy_of_free_electrons_eV": 5.91, "least_unscreened_plasma_energy_over_polarisations_eV": 5.35, "polarisation_of_plasmon_and_onset": "along c", "lowest_plasmon_eV": 11.89, "interband_onset_eV": null, "reflectance_percent": {"450 nm": 69, "550 nm": 68, "633 nm": 66, "650 nm": 69}, "permittivity_at_633_nm": {"ε1": -11, "ε2": 18}, "dip_in_reflectance": {"wavelength_nm": 600, "reflectance_percent": 63}, "interband_ε2": {"0.5 eV": 66, "0.75 eV": 61, "1 eV": 57, "1.25 eV": 53, "1.5 eV": 29, "2 eV": 18, "3 eV": 15, "5 eV": 2.3}, "plasmonic_quality_−ε1/ε2_at_633_nm": 0.6, "colour_CIELAB": {"L*": 86, "a*": -3, "b*": -2, "C*": 4}, "sunlight_absorbed_by_an_opaque_piece_percent": 26, "daylight_through_a_10_nm_film_percent": 17, "width_of_hyperbolic_range_eV": 0.0, "absorption_of_a_small_sphere_in_water_um2_per_um3": {"400 to 700 nm": 11, "700 to 1350 nm": 2.7}, "mean_interband_ε2_from_800_to_2500_nm": 53}, "structure": {"cell": {"a": 6.387, "c": 5.456}, "sites": [["Mg", "6h", 0.8367, 0.6734, 0.25], ["Bi", "2c", "1/3", "2/3", 0.25]], "relaxed_in": "r²SCAN", "starting_structure": "a calculated one from the Alexandria database"}, "ground_state": {"method": "r²SCAN", "program": "dft", "energy_above_hull_meV_per_atom": 122, "magnetic_order": "none"}, "notes_on_the_results": {"notes": ["The free electrons' plasma energy is 5.91 eV (5.3 across c and 6.9 along c). The plasmon is given for light polarised along c, where the crystal conducts best. With the transitions between bands, the lowest plasmon lies at 11.89 eV, where that polarisation's ε₁ rises through zero and ε₂, with the free electrons' part, is 0.22.", "Up to 8 eV, the mean ε₂ of the transitions between bands has a local peak of 25 at 2.2 eV. For light polarised along c, the ε₂ of the transitions between bands is already over 1 at 0.3 eV, the lowest energy that is looked at, so no onset is given. A clear window, in which it stays under 1 just above the plasmon, is looked for only where the plasmon lies under 5 eV.", "At 633 nm, depending on the polarisation, it reflects 63% across c and 72% along c, a contrast of 9 points.", "Between 0.5 and 5 eV, a small sphere of it in water absorbs with its most prominent peak at 2.00 eV, where its cross-section for each volume is 10 μm² per μm³ and ε is −6.5 + 18i for the polarisation that absorbs most. By 5 eV that cross-section has risen further, to 124. The sphere's plasmon needs ε₁ near −3.5 and a small ε₂.", "The remaining notes are on the crystal's structure and ground state.", "Another structure of this formula, one from the Materials Project in space group Pm-3m, lies 29 meV per atom below the crystal."]}, "run_times": {"this_property": ["r²SCAN single point with independent-particle optics (8 atoms, 392 k-points, 102 bands, k·p interpolation between the k-points): 92 s on 4 vCPUs (Intel Xeon)."]}}